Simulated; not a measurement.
{"formula": "InN", "space_group": "P6_3mc", "property": "sound speeds, the Debye temperature, and rough estimates of the thermal conductivity", "method": {"name": "Christoffel's equation for sound, starting from the crystal as relaxed in MS2", "program": "VASP 6.6.1", "run_in": "MS2", "by_quantity": ["Debye temperature, longitudinal speed of sound, transverse speed of sound: MS2, from the elastic constants"], "in_general": "The elastic constants, from strained cells in the ground state's own method, give the speeds and the Debye temperature. Cahill's model gives the conductivity of a glass, and Slack's formula a rough one for the crystal, with no scattering calculated and the anharmonicity guessed from Poisson's ratio. In our test on 51 measured crystals, with r²SCAN's elastic constants, Slack's was typically off by a factor of 2.6, either way. The ground state's own program gives the stresses. Our own scripts fit the elastic constants to them, and apply the published formulas."}, "values": {"longitudinal_sound_speed_of_a_polycrystal_in_km/s": 5.46, "shear_sound_speed_of_a_polycrystal_in_km/s": 2.75, "Debye_mean_of_the_sound_speeds_in_km/s": 3.08, "highest_sound_speed_in_any_direction_in_km/s": 5.61, "lowest_sound_speed_in_any_direction_in_km/s": 2.6, "acoustic_impedance_of_a_polycrystal_in_MRayl": 37.5, "Debye_temperature_from_the_elastic_constants_in_K": 367, "least_lattice_thermal_conductivity_at_300_K_by_Cahill's_model_in_W/(m_K)": 0.87, "lattice_thermal_conductivity_at_300_K_by_Slack's_formula_in_W/(m_K)": null}, "structure": {"cell": {"a": 3.546, "c": 5.723}, "sites": [["In", "2b", "1/3", "2/3", 0], ["N", "2b", "1/3", "2/3", 0.3792]], "relaxed_in": "MS2", "starting_structure": "a measured one from the Crystallography Open Database"}, "notes_on_the_results": {"notes": ["Sound, from the elastic constants by VASP's MS2: in a polycrystal 5.46 km/s lengthwise and 2.75 in shear, from a bulk modulus of 136 GPa, a shear modulus of 51.9 GPa and a density of 6.86 g/cm³. Its acoustic impedance is 37.5 MRayl.", "The three waves' speeds in km/s are 5.56, 2.76 and 2.60 along a; 5.61, 2.60 and 2.60 along c. Over all directions they range from 2.60 to 5.61.", "Debye temperature: 367 K, from a mean speed of 3.08 km/s, which is over the single crystal's directions and weights the slowest waves most.", "Cahill's model gives 0.87 W/(m K) at 300 K for the conductivity that its lattice would have as a glass, which is roughly the least that it could have.", "In MS2 it is a metal, whose electrons carry and scatter heat, so Slack's estimate is left out."]}, "run_times": {"this_calculation": ["The learned potential PET-OMat, finite-difference Hessian to precondition DFT's relaxation, 4 runs (4 atoms): 10 to 11 s each on 4 vCPUs (AMD EPYC), summing to 42 s.", "VASP, MS2 relaxation in a fixed cell for the elastic constants, 2 runs (4 atoms, 5,733 k-points, 3 steps): 3.1 to 3.8 min each on 16 vCPUs (AMD EPYC).", "VASP, MS2 relaxation in a fixed cell for the elastic constants, 2 runs (4 atoms, 5,733 k-points, 3 steps): 11 to 14 min each on 32 vCPUs (AMD EPYC).", "Together these used 15 vCPU-hours."]}}